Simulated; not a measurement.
{"title": "XeF₂ breaking its Xe–F bond, on bare TiN(111), ending in Ti", "sort": "an etchant's dissociation", "process": "chemical etching, by neutral molecules or atoms in a vacuum, with no ions, light or solvent", "equation": "the surface + XeF₂(g) → F (on 3 Ti) + XeF (on 3 Ti by its Xe, 2.9 Å away, as an anion with a Bader charge of -0.6)", "notation": "A star marks an atom that is bound to the rest of the solid, a dot a dangling bond, and (g) one molecule or atom in the gas.", "surface": "bare TiN(111), ending in Ti.", "molecules": ["XeF₂, xenon difluoride"], "series": [{"series": "A molecule breaks one of its bonds on a bare surface (the surface: bare TiN(111), ending in Ti)", "what_changes": "the etchant", "here": "XeF₂"}, {"series": "A molecule breaks one of its bonds on a bare surface (the etchant: XeF₂)", "what_changes": "the surface and its site", "here": "bare TiN(111), ending in Ti"}], "method": {"slab": "The slab was cut from the bulk crystal, with 7 atomic layers, of which 4 are Ti. The lowest 3 are held at the bulk's places. A held layer of O covers its back. For this record DFT relaxed all but the 48 held atoms of the slab's 96 (Ti₄₈N₃₆O₁₂), in a periodic cell of 10.35 by 10.35 Å at 120° (0.93 nm²) that is 27.5 Å high.", "dft": "Plane-wave PAW DFT, with a cutoff of 570 eV (around which the plane waves fade out), a 3×3 mesh of k-points shifted from Γ by 0.5 and 0.5 of a step, Gaussian smearing of 0.2 eV and a dipole correction. Each gas is one molecule in a box, at the same cutoff. Structures were converged on r²SCAN+rVV10's own forces, to 0.03 eV/Å unless a doubt says otherwise, by our optimiser, in which a learned potential only chooses the next point. Each energy is then a single point with a search for lower electronic states, magnetic ones included. The values in rev-vdW-DF2 and RPBE are such single points on r²SCAN+rVV10's structures, and not those methods' own minima or saddles. RPBE has no dispersion term, so can put a state that dispersion binds, as it does a large adsorbed molecule, far too high.", "search": "Paths were searched with the potential PET-MAD (PET-MAD-S 1.6, learned from r²SCAN without spin), with D3(BJ) added. From 1 choice of reacting atoms it relaxed 80 poses with the bonds half made, tried to climb from 1 of them to saddles, and drove the bonds from 10 other starts, and found 10 paths, repeats included. One of the lowest paths was then tried in DFT. A lower path, or another reaction altogether, may exist. Any barrier between the gas and the path's start wasn't searched for in DFT. Beside those counts, a second search from 20 new starts, with another learned potential, offered DFT no further path. The lowest product was sought from poses of the whole gas, and then by 335 relaxations in another learned potential, with the fragments set down at random sites or as in like cases' products. DFT relaxed 1 of the forms that those searches gave. The times that are listed leave out those searches' runs on the potentials.", "zero_point_terms": "They are harmonic, from the vibrations of 7 atoms at and around the reacting bonds, with all the others held.", "warnings": "The optimiser's points go through the program's interface for dynamics, which can warn of a trajectory's energy whenever the search jumps to an unrelated structure. A real change of electronic state at a given structure shows against its single point, and is then listed as a doubt."}, "known_errors": ["This sort of step hasn't been checked against measurements. Where 17 saddles from the same search were set against experiments, mostly for small molecules on silicon and metals, r²SCAN+rVV10's energy from the gas was off by 0.38 eV on average (70% of their mean size), and too low in 16. In a related check of 14 measured bonds of H, O, Cl and I atoms to metals, r²SCAN+rVV10 overbound by a mean 12% (28% in the four with a halogen), where RPBE erred by 5%.", "In a random 44 steps with a whole barrier, a harder search from another seed moved that by a mean 0.04 eV (3%), and lowered no highest saddle by over 0.05 eV, but in two it found only a barrier 0.3 or 0.5 eV (5 or 48%) higher. Of eight with a partial or stray path, it lowered one by 1.05 eV (75% of those barriers' mean). Of 11 with no barrier, it gave a saddle in one. ", "Energies are electronic ones, extrapolated to no smearing, with no zero-point, thermal or entropy terms and no spin–orbit coupling. They hold for this slab and coverage, and the slab's size wasn't varied for this case."], "doubts": ["Some of these results are doubtful; see the notes after them."], "reacting_bonds": {"mechanism_searched": "One Xe–F bond parts. The halves were drawn towards open atoms of the surface, but are free to end anywhere, or to part further.", "site_and_mechanism": "with only F drawn to Ti", "bonds_to_break": ["F98–Xe97"], "pairs_that_the_search_drew_together": ["Ti73–F98"]}, "outcome": "No barrier was found along this path. DFT followed it downhill to the reacted state. It starts 0.30 eV below the reactants apart, with the gas's nearest atom 3.3 Å from one of the surface's. The lowest product found with no other bond of the gas parted is F (on 3 Ti) + XeF (on 3 Ti by its Xe, 3.0 Å away, as an anion with a Bader charge of -0.7).", "values": [{"quantity": "barrier from the path's start to its end", "definition": "No saddle was found, in r²SCAN+rVV10. The other methods didn't test that.", "eV": {"r²SCAN+rVV10": 0.0}}, {"quantity": "reaction energy", "definition": "The energy of the path's end less that of the reactants apart. It's negative where the step releases energy. The product is the minimum in which this path ends, and may not be the lowest.", "eV": {"r²SCAN+rVV10": -5.5, "rev-vdW-DF2": -5.26, "RPBE": -4.4}, "agreement": "The slab's 2 methods with dispersion agree on the sign, and span 0.24 eV, or 4% of r²SCAN+rVV10's value. RPBE, without dispersion, has the same sign as r²SCAN+rVV10.", "zero_point_term_to_add_eV": {"r²SCAN+rVV10": 0.0}}, {"quantity": "reaction energy to the lowest product found", "definition": "The energy of the same bond's splitting, to the lowest product of a separate search over sites and conformers, which a learned potential proposed and DFT relaxed. No path to that product was calculated. This case's series take this value. In it Xe97 is bonded to F99, Ti79, Ti80 and Ti77; F98 is bonded to Ti73, Ti84 and Ti82.", "eV": {"r²SCAN+rVV10": -5.59, "rev-vdW-DF2": -5.37, "RPBE": -4.49}, "agreement": "The slab's 2 methods with dispersion agree on the sign, and span 0.22 eV, or 4% of r²SCAN+rVV10's value. RPBE, without dispersion, has the same sign as r²SCAN+rVV10."}], "notes": ["rev-vdW-DF2's values are less sure, since the program warned of the path's end (unconfirmed state).", "RPBE's values are less sure, since the program warned of the path's end (unconfirmed state)."], "states": {"about": "All of these are r²SCAN+rVV10's, unless a key names another method. An atom's number is its place in the cell, and a bonded neighbour is any atom within about 1.3 times the sum of the covalent radii, which at a saddle can be a mere contact. Energies count from the surface before the step, with any arriving gas far away. Atoms' moments are Hirshfeld's. Where a molecule has no bound empty level, its LUMO is a state of its box. A d band's centre is taken from 10 eV below the Fermi level to 5 eV above. The dipole is the whole cell's, and is positive where its positive end is on top.", "in_order": [{"state": "the surface before the step", "is": "a minimum", "bonded_neighbours_Å": {"Ti73": "N70 2.06, N72 2.06, N61 2.06"}, "bader_charges_e": {"Ti73": 1.04}, "moments_muB": {"cell": 9.3, "Ti73": 0.79}, "work_function_eV": 4.57, "d_band_centres_from_the_fermi_level_eV": {"Ti73": 0.89}, "cell's_moment_by_method_muB": {"r²SCAN+rVV10": 9.3, "rev-vdW-DF2": 7.4, "RPBE": 8.1}, "dipole_e_Å": 0.73}, {"state": "the arriving gas", "is": "a molecule of XeF₂", "lengths_Å": {"F98–Xe97": 1.99}, "bonded_neighbours_Å": {"Xe97": "F98 1.99, F99 1.99", "F98": "Xe97 1.99"}, "bader_charges_e": {"Xe97": 1.21, "F98": -0.6}, "homo_lumo_gap_eV": {"r²SCAN+rVV10": 4.71}}, {"state": "the path's start", "is": "no minimum, but the point from which DFT's free relaxation began, as the potential's search placed it", "energy_eV": -0.3, "lengths_Å": {"F98–Xe97": 2.04, "Ti73–F98": 3.33}}, {"state": "the path's end", "is": "a minimum", "energy_eV": -5.5, "lengths_Å": {"F98–Xe97": 3.75, "Ti73–F98": 2.15}, "bonded_neighbours_Å": {"Ti73": "N61 2.06, N70 2.06, N72 2.06, F98 2.15, Xe97 3.03", "Xe97": "F99 2.23, Ti84 2.95, Ti76 2.96, Ti73 3.03", "F98": "Ti74 2.12, Ti83 2.12, Ti73 2.15"}, "bader_charges_e": {"Ti73": 1.39, "Xe97": 0.07, "F98": -0.83, "sum over the atoms from the gas": -1.47}, "moments_muB": {"cell": 6.97, "Ti73": 0.29, "Xe97": 0.1, "F98": 0.05}, "work_function_eV": 6.07, "dipole_e_Å": -0.04, "other_bonds_since_the_reactants": "Ti73–Xe97, Ti74–F98, Ti76–Xe97, Ti83–F98 and Ti84–Xe97 formed"}]}, "structures": {"about": "Positions in Å of the reacting groups and the atoms that hold them, with the vacuum along +z. The minima and saddles are r²SCAN+rVV10's. The slab is periodic in its plane, so two bonded atoms may be printed a cell apart.", "the path's start": "N61 -3.45 8.96 13.10; N70 -6.03 7.47 13.10; N72 -3.45 5.98 13.09; Ti73 -4.31 7.47 14.25; Ti74 -4.31 10.46 14.22; Ti76 -1.72 5.97 14.21; Ti83 -6.90 8.96 14.22; Ti84 -4.31 4.48 14.21; Xe97 -3.77 6.39 19.10; F98 -4.48 7.55 17.57; F99 -3.08 5.28 20.63", "the path's end": "N61 -3.45 8.96 13.10; N70 -6.04 7.47 13.10; N72 -3.44 5.96 13.09; Ti73 -4.31 7.46 14.20; Ti74 -4.30 10.46 14.22; Ti76 -1.72 5.99 14.22; Ti83 -6.90 8.95 14.22; Ti84 -4.32 4.48 14.22; Xe97 -3.42 5.89 16.64; F98 -5.18 8.97 15.45; F99 -3.10 5.21 18.74"}, "notes_on_the_results": {"doubts": ["This slab's lowest state is magnetic in r²SCAN+rVV10, and more weakly so in RPBE, which wasn't checked against a measurement.", "The program warned of the electronic state or energy of the lowest product (unconfirmed state).", "The program warned of the lowest product in rev-vdW-DF2 (unconfirmed state).", "The program warned of the lowest product in RPBE (unconfirmed state).", "The program warned of the electronic state or energy of the path's end (unconfirmed state)."]}, "run_times": ["search for the step's paths with the learned potential PET-MAD and D3(BJ) (99 atoms): 934 s on 16 vCPUs (AMD EPYC).", "starts for a second search with the learned potential PET-MAD and D3(BJ) (99 atoms): 410 s on 8 vCPUs (AMD EPYC).", "searches for saddles and their ends with a learned potential, and not DFT (99 atoms): 9 s on one shared H100.", "r²SCAN+rVV10 relaxation, with the learned potential PET-MAD choosing the steps, 2 runs (96 to 99 atoms): 794 to 1,390 s each on 32 vCPUs (AMD EPYC, Intel Xeon 6975P-C).", "r²SCAN+rVV10 single point, with a search for lower electronic states, 4 runs (96 to 99 atoms): 1,249 to 3,767 s each on 32 vCPUs (AMD EPYC, Intel Xeon, Intel Xeon 6975P-C).", "r²SCAN+rVV10 relaxation of a molecule in the DFT code, with the learned potential PET-MAD choosing the steps (3 atoms): 23 s on 8 vCPUs (AMD EPYC).", "r²SCAN+rVV10 single point of a molecule in the DFT code, with a search for lower electronic states (3 atoms): 21 s on 8 vCPUs (AMD EPYC).", "r²SCAN+rVV10 search for saddles and their ends in the DFT code, with the learned potential PET-MAD choosing the steps (99 atoms): 4,054 s on 32 vCPUs (Intel Xeon).", "rev-vdW-DF2 single point, with a search for lower electronic states, 3 runs (96 to 99 atoms): 398 to 473 s each on 32 vCPUs (AMD EPYC).", "RPBE single point, with a search for lower electronic states, 3 runs (96 to 99 atoms): 413 to 1,252 s each on 32 vCPUs (AMD EPYC, Intel Xeon).", "rev-vdW-DF2 single point of a molecule in the DFT code, with a search for lower electronic states (3 atoms): 26 s on 8 vCPUs (Intel Xeon).", "RPBE single point of a molecule in the DFT code, with a search for lower electronic states (3 atoms): 15 s on 8 vCPUs (Intel Xeon).", "r²SCAN+rVV10 force constants by finite differences in the DFT code, 2 runs (96 to 99 atoms): 1,484 to 2,681 s each on 32 vCPUs (AMD EPYC, AMD EPYC 9755).", "r²SCAN+rVV10 force constants by finite differences in the DFT code (3 atoms): 111 s on 8 vCPUs (Intel Xeon)."]}